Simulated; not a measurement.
{"formula": "Fr2PbF8", "space_group": "C2/m", "property": "relaxed structure and formation energy", "method": {"name": "r²SCAN", "program": "dft", "known_error": "On oxides and halides in our tests, it missed measured formation enthalpies by 0.07 eV per atom and volumes by 1% on average."}, "notes": ["A learned potential took the relaxation's first steps, and DFT finished it. No distortion of lower symmetry was looked for, except any that an order of spins or orbitals brings, so the crystal may be unstable against one.", "The values with spin–orbit coupling rest on a further run, with no atom moved. All the others leave it out. In our tests on four compounds of Pb, formation energies lay 0.12 eV per atom below measured enthalpies on average without the coupling, and 0.03 below with it.", "The hull is built from a list of measured and predicted phases of these elements, in the same method. Most of those were relaxed by a learned potential and then loosely by DFT, which in a few left the potential's cell as it was.", "A label such as F1 counts that element's sites, in the structure's order.", "The formation energy is relative to bcc Fr (a calculated form, as the solid has never been made), fcc Pb and F₂ molecules.", "Our list of phases has no other structure of this formula, so none was compared.", "Nearly all the compounds of Fr from which the hull is built are copies of like elements' compounds, so a missing competing phase is likelier than usual.", "Francium has no stable isotope, so this crystal is radioactive.", "The gap of a halide in r²SCAN is typically 25 to 35% too narrow, by our tests.", "With spin–orbit coupling a gap in r²SCAN is usually too narrow, so it needn't be nearer the real one than the gap without."], "values": {"formation_energy_eV_per_atom": -2.09, "energy_above_hull_meV_per_atom": 61, "band_gap_eV": 3.07, "gap_is_direct": true, "least_direct_gap_eV": 3.07, "density_g_per_cm3": 4.08, "volume_Å3_per_atom": 29.79, "magnetic_order": "none", "formation_energy_with_spin_orbit_eV_per_atom": -2.063, "band_gap_with_spin_orbit_eV": 2.95, "least_direct_gap_with_spin_orbit_eV": 2.95, "dimensions_of_bonding": 3, "is_polar": false, "nearest_neighbours_Å": {"F–F": 1.4, "Pb–F": 2.08, "Fr–F": 2.97}, "neighbours": {"Fr": "8 F at 2.97 to 3.40 Å", "Pb": "6 F at 2.08 Å [PbF₆ octahedron, angles 86 to 94°]", "F1": "1 Pb at 2.08 Å and 2 Fr at 2.97 and 3.15 Å", "F2": "1 F at 1.40 Å and 2 Fr at 3.32 and 3.40 Å", "F3": "1 Pb at 2.08 Å and 2 Fr at 3.05 and 3.20 Å"}, "shortest_distances_of_other_pairs_Å": {"Fr–Pb": 3.97}, "lowest_mixture_of_other_formulas": [{"formula": "Fr2PbF6", "space_group": "P-3m1", "share_of_atoms": 0.818, "formation_energy_eV_per_atom": -2.618, "structure_is_by_analogy": true}, {"formula": "F2", "space_group": "C2/c", "share_of_atoms": 0.182, "formation_energy_eV_per_atom": -0.048, "structure_is_from": "the Materials Project"}], "energy_above_that_mixture_meV_per_atom": 61}, "structure": {"cell": {"a": 13.338, "b": 7.744, "c": 7.398, "beta": 120.94}, "sites": [["Fr", "4i", 0.2137, 0, 0.7753], ["Pb", "2a", 0, 0, 0], ["F", "4i", 0.0444, 0, 0.3138], ["F", "4i", 0.4909, 0, 0.8983], ["F", "8j", 0.1275, 0.1837, 0.0587]], "relaxed_in": "r²SCAN", "before_relaxation": {"source": "a guess, made by putting other elements into another crystal's structure, with its cell estimated from like compounds, by learned potentials and a fit to DFT's volumes", "space_group": "C2/m", "cell": {"a": 13.274, "b": 7.812, "c": 7.424, "beta": 122.25}, "sites": [["Fr", "4i", 0.2139, 0, 0.7869], ["Pb", "2a", 0, 0, 0], ["F", "4i", 0.0505, 0, 0.3221], ["F", "4i", 0.4859, 0, 0.8935], ["F", "8j", 0.131, 0.1861, 0.0592]]}}, "notes_on_the_results": {"notes": ["The relaxed crystal is itself among the listed phases, one built by analogy with a form of Cs₂PbF₈.", "No moments survive from a start with parallel spins.", "The band gap is direct, at the zone-boundary point k = (0.5, 0.5, −0.5). The conduction bands are as low at the zone-boundary point k = (1, 0, −0.5), to within 0.01 eV. Here k is in the reciprocal axes of the conventional cell."]}, "run_times": {"relaxation_and_ground_state": ["The learned potential PET-MAD, first guess at the structure, which DFT may not use (11 atoms): 13 s on 4 vCPUs (AMD EPYC).", "r²SCAN single point, 3 runs (11 atoms): from 10 s (24 k-points) to 43 s (3×3×3 k-mesh, spin-polarised) on 4 vCPUs (Intel Xeon), summing to 93 s.", "r²SCAN relaxation, 2 runs (11 atoms, 3×3×3 k-mesh): 26 s (2 steps) and 86 s (9 steps) on 4 vCPUs (Intel Xeon).", "r²SCAN single point with band energies (11 atoms, 3×3×3 k-mesh, bands at 82 k-points): 5 s on 16 vCPUs (AMD EPYC).", "r²SCAN single point with band energies, 2 runs (11 atoms, 3×3×3 k-mesh): 23 s (bands at 50 k-points) and 27 s (bands at 34 k-points) on 4 vCPUs (Intel Xeon).", "r²SCAN+SOC single point with band energies, 2 runs (11 atoms, 24 k-points): 49 s (bands at 10 k-points) and 8.0 min (with a search for the band edges over many further k-points) on 16 vCPUs (Intel Xeon).", "Together these used 2.7 vCPU-hours."]}}